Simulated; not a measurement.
{"formula": "NiPd14Cu", "space_group": "Amm2", "property": "plasma frequency and Fermi velocity", "method": {"name": "r²SCAN", "program": "The DFT code and BoltzTraP2 26.3.1", "known_error": "In our tests on 28 metals, its plasma frequencies missed the measured ones by 13% in the median and were mostly too high, most of all in the magnets Fe and FeSn, at 1.7 and 2.6 times the measured."}, "notes": ["The sums over the Fermi surface are at 300 K, without spin–orbit coupling. The plasma frequency is Drude's, unscreened. All electrons are taken to have one mean free path λ, which isn't calculated. Correlations that make electrons heavier are left out.", "These are the figures of the magnetic order that is given, and can change much with that order.", "The remaining notes are on the crystal's structure and ground state.", "r²SCAN can give a metal moments that are too large, or that the real one lacks, and can choose the wrong order."], "caution": "Some of these results are doubtful; see the notes after them.", "structure": {"cell": {"a": 8.969, "b": 5.5, "c": 9.475}, "sites": [["Ni", "2a", 0, 0, 0], ["Pd", "2b", 0.5, 0, 0.1551], ["Pd", "2b", 0.5, 0, 0.6554], ["Pd", "4c", 0.2473, 0, 0.3239], ["Pd", "4c", 0.2476, 0, 0.8236], ["Pd", "4d", 0, 0.2503, 0.2456], ["Pd", "4e", 0.5, 0.2498, 0.4064], ["Pd", "8f", 0.2393, 0.2494, 0.0707], ["Cu", "2a", 0, 0, 0.4916]], "relaxed_in": "r²SCAN", "starting_structure": "a calculated one from the Alexandria database"}, "values": {"plasma_frequency_eV": 4.79, "rms_fermi_velocity_1e5_m_per_s": 3.57, "resistivity_times_mean_free_path_1e-16_ohm_m2": 9.82, "lowest_plasma_frequency_eV": 4.08, "highest_plasma_frequency_eV": 5.28, "resistivity_times_mean_free_path_along_best_axis_1e-16_ohm_m2": 8.2, "resistivity_times_mean_free_path_along_worst_axis_1e-16_ohm_m2": 12.1, "spin_polarisation_of_current_percent": 25}, "ground_state": {"method": "r²SCAN", "program": "dft", "energy_above_hull_meV_per_atom": 26, "magnetic_order": "ferromagnetic"}, "notes_on_the_results": {"notes": ["The plasma frequency is 5.28 eV along b, 4.92 along c and 4.08 along a, with a root mean square of 4.79.", "The resistivity times λ is 8.20 × 10⁻¹⁶ Ω m² along b, 9.90 along c and 12.1 along a, with a harmonic mean of 9.82.", "The mean plasma frequency is 3.78 eV for the majority spin and 2.94 eV for the minority spin, which add in squares. In these sums the two spins have 0.13 and 0.88 states per eV and atom, with root-mean-square velocities of 7.86 and 2.35 × 10⁵ m/s. With one relaxation time, the current's spin polarisation is 25%, in favour of the majority spin.", "A check of the slopes at some points suggests that the interpolation makes the plasma frequency about 4% too low."]}, "run_times": {"this_property": ["r²SCAN single point with band energies, 127 runs (16 atoms, 1,008 k-points, spin-polarised): from 1.8 min (bands at 249 k-points) to 9.2 min (bands at 243 k-points) on 16 vCPUs, summing to 9.7 h.", "BoltzTraP2, band interpolation and Boltzmann transport, 5 runs (16 atoms): from 27 s (46 bands, 70 irreducible k-points) to 2.4 min (47 bands, 2,802 irreducible k-points) on 4 vCPUs (AMD EPYC), summing to 5.1 min.", "BoltzTraP2, band interpolation and Boltzmann transport (16 atoms, 47 bands, 7,788 irreducible k-points): 4.5 min on 32 vCPUs (Intel Xeon).", "Together these used 158 vCPU-hours."]}}